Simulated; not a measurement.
{"formula": "Sr2Pd3PtGe4", "space_group": "P-4m2", "property": "optical response and colour of a metal", "method": {"name": "r²SCAN", "program": "dft", "known_error": "In our tests on 21 metals, its reflectance near 633 nm missed the measured one by 4 percentage points in the median, but by 19 to 28 in copper, TiN and AuAl₂, and in an earlier test by 38 in VN."}, "notes": ["The spectrum is that of independent particles, without local fields or spin–orbit coupling. The free electrons' damping isn't calculated, but taken as 0.1 eV. The transitions between bands are smeared by 0.1 eV, and their lifetimes, which would smooth peaks and dips, are left out.", "A reflectance is a flat surface's at normal incidence, and the colour is that of its mirror reflection in daylight. They and ε are means over polarisations. The film is free-standing and has that mean ε, and the sunlight is AM1.5G. The sphere is far smaller than the wavelength, and a value for a range is a mean over photon energy.", "The lowest plasmon is taken as the first energy at which ε₁ rises through zero with an ε₂ under 2, or under 5 if that zero is sharp. The strongest peak of energy loss can lie far higher. Over 8 eV ε₁ often grazes zero, so the plasmon can be many eV wide, and another zero could have counted. Its energy hasn't been tested against measurement."], "structure": {"cell": {"a": 4.378, "c": 10.309}, "sites": [["Sr", "2g", 0, 0.5, 0.2532], ["Pd", "1a", 0, 0, 0], ["Pd", "2g", 0, 0.5, 0.6281], ["Pt", "1b", 0.5, 0.5, 0], ["Ge", "1c", 0.5, 0.5, 0.5], ["Ge", "1d", 0, 0, 0.5], ["Ge", "2g", 0, 0.5, 0.8765]], "relaxed_in": "r²SCAN", "starting_structure": "a calculated one from the Alexandria database"}, "values": {"unscreened_plasma_energy_of_free_electrons_eV": 4.98, "least_unscreened_plasma_energy_over_polarisations_eV": 2.86, "polarisation_of_plasmon_and_onset": "across c", "lowest_plasmon_eV": 12.92, "interband_onset_eV": null, "reflectance_percent": {"450 nm": 47, "550 nm": 64, "633 nm": 70, "650 nm": 70}, "permittivity_at_633_nm": {"ε1": -11, "ε2": 11}, "interband_ε2": {"0.5 eV": 49, "0.75 eV": 51, "1 eV": 45, "1.25 eV": 27, "1.5 eV": 18, "2 eV": 10, "3 eV": 4.6, "5 eV": 6.8}, "plasmonic_quality_−ε1/ε2_at_633_nm": 0.99, "colour_CIELAB": {"L*": 84, "a*": -1, "b*": 17, "C*": 17}, "sunlight_absorbed_by_an_opaque_piece_percent": 32, "daylight_through_a_10_nm_film_percent": 43, "width_of_hyperbolic_range_eV": 0.0, "absorption_of_a_small_sphere_in_water_um2_per_um3": {"400 to 700 nm": 36, "700 to 1350 nm": 3.9}, "mean_interband_ε2_from_800_to_2500_nm": 38}, "ground_state": {"method": "r²SCAN", "program": "dft", "energy_above_hull_meV_per_atom": 31, "magnetic_order": "none"}, "notes_on_the_results": {"notes": ["The free electrons' plasma energy is 4.98 eV (5.8 across c and 2.9 along c). The plasmon is given for light polarised across c, where the crystal conducts best. That polarisation's ε₁ first rises through zero at 3.37 eV, but with an ε₂ of 5.5 that is too damped to count as a plasmon. The lowest zero that is sharp, or has little loss, is the plasmon at 12.92 eV.", "Up to 8 eV, the mean ε₂ of the transitions between bands has a local peak of 7.2 at 5.3 eV. For light polarised across c, the ε₂ of the transitions between bands is already over 1 at 0.3 eV, the lowest energy that is looked at, so no onset is given. A clear window, in which it stays under 1 just above the plasmon, is looked for only where the plasmon lies under 5 eV.", "At 633 nm, depending on the polarisation, it reflects 71% across c and 67% along c, a contrast of 5 points by the unrounded values.", "Between 0.5 and 5 eV, a small sphere of it in water absorbs with its most prominent peak at 2.79 eV, where its cross-section for each volume is 61 μm² per μm³ and ε is −3.0 + 3.8i for the polarisation that absorbs most. The sphere's plasmon needs ε₁ near −3.5 and a small ε₂.", "From 5.87 eV to 6.86 eV, ε₁ is negative for one polarisation and positive for another, and that is the widest of several such stretches. But to count as hyperbolic it has to be larger in size than ε₂ in both, and no such range is 0.05 eV wide. Within that stretch it comes nearest at 6.40 eV, where ε is 0.35 + 5.2i across c and −0.66 + 5.6i along c."]}, "run_times": {"this_property": ["r²SCAN single point with independent-particle optics (10 atoms, 294 k-points, 147-point k-mesh for the optics, 166 bands, k·p interpolation between the k-points): 1.9 min on 4 vCPUs (AMD EPYC)."]}}